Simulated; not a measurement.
{"formula": "Mn3Sn", "space_group": "P6_3/mmc", "property": "lattice thermal conductivity", "of": {"temperature_K": 600}, "method": {"name": "the phonons' Boltzmann equation with three-phonon, four-phonon and isotope scattering but none by electrons or spins, and wave-like tunnelling between branches, on forces from r²SCAN", "program": "The DFT code, phono3py 4.13 and FourPhonon 1.3, with our own scripts for the force constants", "known_error": "In our test on six metals, against the lattice's part in published calculations that have the electrons' scattering, three came within 15% and three were about 2 to 4 times too high, and four carbides and nitrides that we checked for their high values were 4 to 9 times too high."}, "notes": ["The conductivity is a mean over directions, for the perfect lattice as it is at 0 K, whether or not that survives to this temperature.", "The force constants were fitted to the forces in 40 randomly displaced supercells, without the long-range forces of Born charges, which need a gap.", "In r²SCAN the crystal has no gap, or one of under 0.1 eV. Heat that electrons carry, which is most of a good metal's, is left out, and so is their scattering of phonons. In our test, InAs, InSb and black phosphorus, whose calculated gaps are under 0.1 eV, came within 13% of their measured conductivities. Cu, TiC and θ-TaN came within 15% of the lattice's part in published calculations that have that scattering, but W was 4 times as high. Al was about 2 to 3.5 times as high as published even without it.", "The strongest bonds set the cubic forces' share, which says little of a loosely held atom.", "The carriers' medians are weighted by the heat that each mode carries, and that of the free path needn't be the product of the other two. These medians follow whichever modes still carry the heat, so more scattering can raise them.", "Branches are counted from the lowest at each wavevector.", "The phonons' mesh has 1,573 wavevectors, and a listed mode's share of the heat is that of all its equivalent wavevectors together. The modes nearest Γ also stand for the longer waves that the mesh misses, so their shares, and those of the lowest frequencies, depend on the mesh. The four-phonon rates are sampled at random, so the lifetime and share of a mode that is scattered mostly that way can be far off.", "Tunnelling between branches is in the conductivity, and is left out of the shares of the heat and of the medians. Tunnelling isn't calculated again for any figure in grains, with one isotope or without four-phonon scattering.", "The grains' walls are taken to scatter every phonon.", "The heat capacity and the diffusivity too are the vibrations' alone.", "The supercells' electrons are smeared by 0.2 eV, which weakens any anomaly that comes from the Fermi surface.", "Wavevectors q are in the reciprocal axes of the conventional cell.", "The values leave out spin–orbit coupling.", "The remaining notes are on the crystal's structure and ground state.", "A real form can lie above another if it is made at high pressure or temperature. DFT can also misrank two forms, as r²SCAN puts rutile above anatase, and hcp Co above bcc.", "r²SCAN can give a metal moments that are too large, or that the real one lacks, and can choose the wrong order.", "r²SCAN's large moments on Mn made several metals' volumes over 5% too large in our tests."], "caution": "The crystal's structure or ground state is in some doubt; see the notes after the results.", "values": {"conductivity_W_per_m_K": 2.6, "conductivity_by_axis_W_per_m_K": {"a": 2.4, "b": 2.4, "c": 3.1}, "isotopically_pure_conductivity_W_per_m_K": 2.6, "conductivity_in_100_nm_grains_W_per_m_K": 2.3, "lattice_thermal_diffusivity_mm2_per_s": 1.1, "isochoric_heat_capacity_MJ_per_m3_K": 2.48, "heat_carriers": {"median_free_path_nm": 5.3, "median_speed_km_per_s": 2.3, "median_lifetime_ps": 2.5, "percent_of_heat_capacity_that_carries_half_the_heat": 3.6}, "frequency_below_which_heat_is_carried_cm-1": {"50%": 81, "90%": 169}, "percent_of_heat_by_frequency_cm-1": {"0 to 20": 5, "20 to 40": 17, "40 to 60": 14, "60 to 80": 14, "80 to 100": 16, "100 to 120": 7, "120 to 140": 7, "140 to 160": 7, "160 to 180": 7, "180 to 200": 4, "over 200": 2}, "percent_of_heat_by_branch": {"1": 18, "2": 20, "3": 25, "4": 3, "5": 3, "6": 2, "7 to 24": 29}, "modes_that_carry_the_most_heat": [{"branch": 3, "at": "q = (1/11, 0, 1/13)", "equivalent_wavevectors": 12, "frequency_cm-1": 37, "speed_km_per_s": 4.4, "lifetime_ps": 11, "percent_of_heat": 3.5}, {"branch": 3, "at": "q = (1/11, 0, 0)", "equivalent_wavevectors": 6, "frequency_cm-1": 27, "speed_km_per_s": 4.3, "lifetime_ps": 18, "percent_of_heat": 3.1}, {"branch": 2, "at": "q = (1/11, 0, 0)", "equivalent_wavevectors": 6, "frequency_cm-1": 17, "speed_km_per_s": 2.7, "lifetime_ps": 29, "percent_of_heat": 1.9}, {"branch": 2, "at": "q = (1/11, 0, 1/13)", "equivalent_wavevectors": 12, "frequency_cm-1": 23, "speed_km_per_s": 2.8, "lifetime_ps": 14, "percent_of_heat": 1.7}, {"branch": 1, "at": "q = (1/11, 0, 1/13)", "equivalent_wavevectors": 12, "frequency_cm-1": 21, "speed_km_per_s": 2.6, "lifetime_ps": 15, "percent_of_heat": 1.6}, {"branch": 3, "at": "q = (0, 0, 1/13)", "equivalent_wavevectors": 2, "frequency_cm-1": 26, "speed_km_per_s": 4.7, "lifetime_ps": 22, "percent_of_heat": 1.5}, {"branch": 1, "at": "q = (1/11, 0, 0)", "equivalent_wavevectors": 6, "frequency_cm-1": 15, "speed_km_per_s": 2.4, "lifetime_ps": 25, "percent_of_heat": 1.4}, {"branch": 3, "at": "q = (1/11, 1/11, 1/13)", "equivalent_wavevectors": 12, "frequency_cm-1": 52, "speed_km_per_s": 4.2, "lifetime_ps": 5.8, "percent_of_heat": 1.3}], "heat_capacity_weighted_anharmonic_linewidth_percent_of_frequency": 2.4, "cubic_forces_at_classical_thermal_displacements_percent_of_harmonic": 25, "four_phonon_percent_of_heat_carrying_phonons_scattering": 17, "tunnelling_percent_of_conductivity": 10}, "structure": {"cell": {"a": 5.743, "c": 4.621}, "sites": [["Mn", "6h", 0.8381, 0.6762, 0.25], ["Sn", "2c", "1/3", "2/3", 0.25]], "relaxed_in": "r²SCAN", "starting_structure": "a measured one from the Crystallography Open Database"}, "ground_state": {"method": "r²SCAN", "program": "dft", "energy_above_hull_meV_per_atom": 17, "magnetic_order": "antiferromagnetic"}, "notes_on_the_results": {"notes": ["The forces are those of its antiferromagnetic order at 0 K. Its spins then have less symmetry than the crystal, so the fit averages the force constants over their domains, and misses the harmonic forces by 9.7%. Heat that the spins carry is left out, and so is their scattering of phonons.", "The conductivity would be 26% higher without four-phonon scattering, and 1% lower in the relaxation-time approximation.", "Our own correction for the longest sound waves, which phono3py's mesh samples poorly, gives 6% of the conductivity.", "A separate calculation of its harmonic spectrum, by frozen waves, found no imaginary mode at its own wavevectors.", "The remaining notes are on the crystal's structure and ground state.", "The crystal lies 17 meV per atom above another structure of this formula, one built by analogy with a form of Ni₃Sn, in space group Pm-3m.", "A non-collinear magnetic order, of which none was calculated, is likely to be lower.", "In its magnetic order, a distortion strains the crystal by up to 0.4% and shifts atoms by up to 0.04 Å, which is averaged out in the structure that is given."]}, "run_times": {"this_property": ["Drawing of randomly displaced supercells: 1 s on 4 vCPUs (AMD EPYC).", "r²SCAN single point, 42 runs (spin-polarised): from 4.8 min (48 atoms, 36 k-points) to 2.3 h (80 atoms, 30 k-points) on 16 vCPUs, summing to 19 h.", "r²SCAN single point, 2 runs (80 atoms, 48 k-points, spin-polarised): 18 min each on 32 vCPUs (AMD EPYC).", "phono3py and FourPhonon, phonon Boltzmann transport with three-phonon scattering and randomly sampled four-phonon processes, after a fit of force constants to given forces (8 atoms, 1,573 three-phonon q-points): 2.7 min on 16 vCPUs (Intel Xeon).", "Together these used 321 vCPU-hours."]}}